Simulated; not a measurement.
{"formula": "Rb2RuBrCl5", "space_group": "I4mm", "property": "relaxed structure and formation energy", "method": {"name": "r²SCAN+rVV10", "program": "dft"}, "notes": ["A learned potential took the relaxation's first steps, and DFT finished it. No distortion of lower symmetry was looked for, except any that an order of spins or orbitals brings, so the crystal may be unstable against one.", "The hull is built from a list of measured and predicted phases of these elements, in the same method. Most of those were relaxed by a learned potential and then loosely by DFT, which in a few left the potential's cell as it was.", "In our tests the cohesive energies of 22 transition metals missed by 0.4 eV per atom on average, and a compound carries its elements' errors in proportion.", "A label such as Cl1 counts that element's sites, in the structure's order.", "The formation energy is relative to bcc Rb, hcp Ru, solid Br₂ and Cl₂ molecules.", "Our list of phases has no other structure of this formula, so none was compared.", "Its gap is called direct or indirect in the zone of the magnetic cell, which is 4 times as large as the crystal's primitive cell and folds its bands.", "Without a U, the gap in r²SCAN+rVV10 of a compound with moments on an open d shell can be several times too narrow.", "The calculation leaves out spin–orbit coupling, which is strong on Ru, and can change or remove the moments, and with them the order and any gap.", "r²SCAN+rVV10 can choose the wrong magnetic order, or give one to a crystal that really has none."], "caution": "Some of these results are doubtful; see the notes after them.", "values": {"formation_energy_eV_per_atom": -1.507, "energy_above_hull_meV_per_atom": 3, "cohesive_energy_eV_per_atom": 3.33, "band_gap_eV": 0.35, "gap_is_direct": false, "least_direct_gap_eV": 0.4, "density_g_per_cm3": 3.61, "volume_Å3_per_atom": 27.06, "magnetic_order": "antiferromagnetic", "kind_of_order_is_decided_in_this_method": true, "net_moment_μB_per_formula_unit": 0.0, "dimensions_of_bonding": 3, "is_polar": true, "nearest_neighbours_Å": {"Ru–Cl": 2.33, "Ru–Br": 2.49, "Rb–Br": 3.49}, "neighbours": {"Rb": "2 Br at 3.49 Å and 10 Cl (2 at 3.49 and 8 at 3.52 Å) [RbBr₂Cl₁₀ cuboctahedron]", "Ru": "5 Cl (4 at 2.33 and 1 at 2.36 Å) and 1 Br at 2.49 Å [RuCl₅Br octahedron]", "Br": "1 Ru at 2.49 Å and 4 Rb at 3.49 Å", "Cl1": "1 Ru at 2.36 Å and 4 Rb at 3.49 Å", "Cl2": "1 Ru at 2.33 Å and 4 Rb at 3.52 Å"}, "lowest_mixture_of_other_formulas": [{"formula": "Rb2RuCl6", "space_group": "I4/mmm", "share_of_atoms": 0.833, "formation_energy_eV_per_atom": -1.579, "structure_is_by_analogy": true}, {"formula": "Rb2RuBr6", "space_group": "I4/mmm", "share_of_atoms": 0.167, "formation_energy_eV_per_atom": -1.167, "structure_is_from": "Alexandria"}], "energy_above_that_mixture_meV_per_atom": 3}, "structure": {"cell": {"a": 6.973, "c": 10.018}, "sites": [["Rb", "4b", 0, 0.5, 0], ["Ru", "2a", 0, 0, 0.2505], ["Br", "2a", 0, 0, 0.0022], ["Cl", "2a", 0, 0, 0.4863], ["Cl", "8c", 0.2365, 0.2365, 0.2498]], "relaxed_in": "r²SCAN+rVV10", "before_relaxation": {"source": "a calculated one from the Alexandria database", "space_group": "I4mm", "cell": {"a": 7.288, "c": 10.194}, "sites": [["Rb", "4b", 0, 0.5, 0], ["Ru", "2a", 0, 0, 0.2501], ["Br", "2a", 0, 0, 0.0046], ["Cl", "2a", 0, 0, 0.4818], ["Cl", "8c", 0.2285, 0.2285, 0.2498]]}}, "notes_on_the_results": {"notes": ["In its magnetic order, a distortion strains the crystal by up to 0.2%, which is averaged out in the structure that is given."], "on_the_method": {"known_error": "On compounds with a large volume per atom in our tests, it missed measured formation enthalpies by 0.06 eV per atom and volumes by 1.7% on average. Its competing phases and elements may have used any of our builds. Put on one zero, their energies agreed within 0.13 meV per atom in nine of ten, but about one magnetic run in fifty ended in another state."}}, "run_times": {"relaxation_and_ground_state": ["The learned potential PET-MAD, first guess at the structure, which DFT may not use (9 atoms): 13 s on 4 vCPUs (AMD EPYC).", "r²SCAN+rVV10 single point, 4 runs (9 atoms, spin-polarised): from 22 s (75 k-points, light settings) to 92 s (75 k-points) on 4 vCPUs (Intel Xeon), summing to 2.9 min.", "r²SCAN+rVV10 single point, 2 runs (9 atoms, spin-polarised): 9 s (256 k-points, light settings) and 21 s (7×7×7 k-mesh) on 16 vCPUs (Intel Xeon).", "r²SCAN+rVV10 relaxation, 2 runs (9 atoms, spin-polarised, 7 steps): 1.7 min (192 k-points) and 2.1 min (7×7×7 k-mesh) on 16 vCPUs (Intel Xeon).", "r²SCAN+rVV10 single point, 3 runs (9 atoms, light settings): from 9 s (5×5×5 k-mesh) to 30 s (75 k-points, spin-polarised) on 4 vCPUs (Intel Xeon), summing to 62 s.", "r²SCAN+rVV10 single point, 10 runs (spin-polarised): from 8 s (18 atoms, 64 k-points, light settings) to 3.4 min (36 atoms, 48 k-points) on 16 vCPUs, summing to 12 min.", "r²SCAN+rVV10 relaxation, 7 runs (spin-polarised): from 24 s (18 atoms, 36 k-points, 5 steps) to 6.1 min (36 atoms, 48 k-points, 6 steps) on 16 vCPUs, summing to 12 min.", "r²SCAN+rVV10 single point with band energies, 2 runs (36 atoms, 48 k-points, spin-polarised): 2.5 min (bands at 69 k-points) and 3.8 min (bands at 22 k-points) on 16 vCPUs.", "Together these used 9.5 vCPU-hours."]}}